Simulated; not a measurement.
{"formula": "TbWB4", "space_group": "Pbam", "property": "infrared spectrum", "method": {"name": "r²SCAN, from the harmonic vibrations at Γ and the Born charges", "program": "our DFT code", "known_error": "In our tests of r²SCAN on 200 measured infrared and Raman lines of 41 crystals, half of the frequencies were within 1.6% and nine in ten within 7%, soft ones worst, but no intensity was compared with a measurement; none of those tests used our PAW files with 4f in the core."}, "notes": ["By symmetry, the optical modes are 12Ag + 12B1g + 6B2g + 6B3g, seen in Raman spectra alone; 5B1u + 11B2u + 11B3u, seen in infrared spectra alone; and 6Au, seen in neither.", "Only a few kinds of bond are examined in naming a mode's motion, so it may also stretch others.", "The lines are at their harmonic, transverse frequencies. Stability away from Γ wasn't calculated. Intensities are areas, averaged over directions and for a mole of the formula as it's written. A relative one has the largest as 100, and is null where symmetry forbids the line. Brackets give the direction of the field that is absorbed. Only the main shares of the kinetic energy are given.", "The values leave out spin–orbit coupling.", "The remaining notes are on the crystal's structure and ground state.", "Tb is calculated as trivalent, with its 4f electrons held in the core, so their moment and levels are left out. Its PAW file is pslibrary's, regenerated with an added f projector that was set by agreement with VASP.", "In an intermetallic compound, boride, carbide or silicide of a transition metal, the gap in r²SCAN can be too wide as well as too narrow.", "The ground state's values with spin–orbit coupling are our DFT code's without it, plus the changes that VASP finds in r²SCAN, since our DFT code can't add it with our PAW files that hold 4f electrons in the core."], "caution": "Some of these results are doubtful; see the notes after them.", "structure": {"cell": {"a": 6.034, "b": 11.665, "c": 3.627}, "sites": [["Tb", "4g", 0.127, 0.1495, 0], ["W", "4g", 0.1296, 0.4161, 0], ["B", "4h", 0.0242, 0.6928, 0.5], ["B", "4h", 0.1135, 0.5471, 0.5], ["B", "4h", 0.1344, 0.968, 0.5], ["B", "4h", 0.2144, 0.814, 0.5]], "relaxed_in": "r²SCAN", "starting_structure": "a calculated one from the Materials Project"}, "values": {"infrared_active_lines": 27, "strongest_line_cm-1": null}, "ground_state": {"method": "r²SCAN", "program": "our DFT code", "energy_above_hull_meV_per_atom": 0, "magnetic_order_without_4f_moments": "none"}, "notes_on_the_results": {"notes": ["In r²SCAN the gap is only 0.25 eV, under the 0.3 eV that we ask of an infrared spectrum. So the spectrum's numbers are only as calculated, and none but the number of lines counts as a value.", "The second strongest line, at 178 cm⁻¹, is 98% as strong as the strongest, so a small error could make them change places.", "The Born charges, as means over directions and each element's atoms, are 4.02 for Tb, −3.59 for W and −0.11 for B. A line's dipole needn't follow from the mean Born charges, since their principal values run from 3.22 to 5.04 for Tb, from −5.37 to −2.58 for W and from −1.58 to 0.71 for B."]}, "run_times": {"this_property": ["Our DFT code, r²SCAN DFPT Γ-point phonons, permittivity and Born charges with their ground state (24 atoms, 162 k-points, 400-point k-mesh for the field's response in a reduced basis): 23 min on 16 vCPUs (Intel Xeon).", "Our DFT code, r²SCAN DFPT permittivity and Born charges with their ground state (24 atoms, 616 k-points, 9,504-point k-mesh for the field's response in a reduced basis): 28 min on 32 vCPUs (Intel Xeon).", "Together these used 21 vCPU-hours."]}}